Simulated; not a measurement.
{"formula": "PrZr3F15", "space_group": "R3m", "property": "surface energy and band edges", "of": {"face": "(1 1 -2 0)", "termination": "2 F, with F at 1.29 Å, Zr at 1.44 Å and F at 2.63 Å beneath it as cut"}, "method": {"name": "r²SCAN on a slab", "program": "our DFT code"}, "notes": ["The cut isn't flat, but goes round some atoms.", "The cut breaks 9.1 Zr–F (2.18 Å) and 4.5 Pr–F (2.43 Å) bonds per nm², for the two new faces together.", "The slab is bare and stoichiometric. A learned potential (PET-OMat) chose its cut and starting positions, from which r²SCAN relaxed it, with its middle held.", "The remaining notes are on the crystal's structure and ground state.", "Pr is calculated as trivalent, with its 4f electrons held in the core, so their moment and levels are left out. Its PAW file is pslibrary's, regenerated with an added f projector that was set by agreement with VASP.", "Pr's filled 4f level can really lie above the anions' bands, and narrow the gap greatly.", "The gap in r²SCAN is usually too narrow, unless a real 4f level lies inside it."], "caution": "Some of these results are doubtful; see the notes after them.", "structure": {"cell": {"a": 12.355, "c": 6.183}, "sites": [["Pr", "3a", 0, 0, 0.0016], ["Zr", "9b", 0.1439, 0.8561, 0.496], ["F", "9b", 0.0741, 0.9259, 0.2868], ["F", "9b", 0.0794, 0.9206, 0.7359], ["F", "9b", 0.2197, 0.7803, 0.6797], ["F", "18c", 0.0803, 0.3748, 0.2725]], "relaxed_in": "r²SCAN", "starting_structure": "a measured one from the Crystallography Open Database", "slab": {"atoms": 38, "thickness_A": 12.4, "surface_cell": {"a": 6.18, "b": 7.43, "gamma": 73.9}}}, "values": {"surface_energy_J_per_m2": null, "ionisation_energy_eV": null, "electron_affinity_eV": null}, "ground_state": {"method": "r²SCAN", "program": "our DFT code", "energy_above_hull_meV_per_atom": 16, "magnetic_order_without_4f_moments": "none"}, "notes_on_the_results": {"notes": ["More than 3.5 Å below the face, neighbouring atoms move 0.5 Å against each other as the slab relaxes, so it may no longer be a piece of this crystal. So its figures are unreliable, and none is given as a value."], "on_the_method": {"known_error": "None applies, since it gives no value."}}, "run_times": {"this_property": ["The learned potential PET-OMat, first guess at the structure, which DFT may not use (19 atoms): 8 s on 4 vCPUs (AMD EPYC).", "The learned potential PET-OMat, screening and relaxations of candidate slabs, 5 runs (at most 128 atoms): from 2.2 min (1 face) to 11 min (13 faces) on 16 vCPUs, summing to 24 min.", "Our DFT code, r²SCAN relaxation in a fixed cell (38 atoms, 9 k-points, cell with vacuum, 7 steps): 45 s on 16 vCPUs (Intel Xeon).", "Our DFT code, r²SCAN single point, 8 runs: from 33 s (38 atoms, 12 k-points, cell with vacuum) to 11 min (114 atoms, 35 k-points, cell with vacuum) on 16 vCPUs (Intel Xeon), summing to 22 min.", "Our DFT code, r²SCAN single point, 5 runs (19 atoms): from 16 s to 32 s (both of those: 54 k-points) on 4 vCPUs (Intel Xeon), summing to 2.1 min.", "Our DFT code, r²SCAN single point with band energies, 2 runs (19 atoms, bands at 1 k-point): 12 s (3×3×3 k-mesh) and 15 s (28 k-points) on 4 vCPUs (Intel Xeon).", "Our DFT code, HSE06 single point with band energies (19 atoms, 3×3×3 k-mesh, bands at 3 k-points): 59 s on 16 vCPUs (Intel Xeon).", "Together these used 13 vCPU-hours.", "These runs were for 6 cuts of its faces together."]}}